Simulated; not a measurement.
{"material": "β-Al₀.₂₅Ga₁.₇₅O₃/β-Ga₂O₃ on β-Ga₂O₃(001)", "family": "junctions of β-Ga₂O₃'s alloys", "design": {"substrate": "beta-Ga2O3", "face": "001", "first": "beta-Al0.25Ga1.75O3", "second": "beta-Ga2O3"}, "junction": "β-Al₀.₂₅Ga₁.₇₅O₃/β-Ga₂O₃ on β-Ga₂O₃(001)", "structure": "β-gallia", "substrate": "β-Ga₂O₃", "face": "(001)", "method": {"program": "dft", "version": "0.2.0 for most permittivities and relaxations of superlattices", "settings": "PAW at 520 eV. Each layer is relaxed in r²SCAN as a strained bulk crystal. Its band edges are those of a dielectric-dependent hybrid, which is PBE0 with its share of exact exchange set once to the inverse of the layer's electronic permittivity in r²SCAN. r²SCAN adds the shifts from a finer k-mesh and from spin–orbit coupling. The potentials at the atoms of an r²SCAN superlattice line up the two layers, whose middles are held while the interfaces relax, and the barriers are the mean of its two interfaces'."}, "check_against_measurements": {"summary": "The barrier for electrons was compared with 10 measured junctions of β-(Al,Ga)₂O₃ on β-Ga₂O₃ (Bhuiyan et al., 2020, 2021 and 2023; Wakabayashi et al., 2018), each a valence offset from photoemission plus measured gaps, with up to 52% Al, which was rounded to eighths. Its mean error was 0.07 eV in a value and 0.12 eV in a change between two junctions, but nine of the ten come from one laboratory and are uncertain by 0.15 to 0.2 eV, and four are on (100), which isn't offered here since its calculated value depends by up to 0.2 eV on where the alloy's cell is cut. The barrier for holes, on which the type of alignment rests, failed its check, and the face's effect, alloys with In or more Al, other substrates and the gaps are unchecked.", "properties": {"barrier for electrons": {"bar": "met", "least_change_taken_as_resolved": "0.2 eV"}}, "failed": {"barrier for holes": "an error in a change of 0.133 eV, against a bar of 0.06 and 0.125 for predicting no change"}}, "warnings": "An alloy is one small ordered cell, the interfaces are undoped, and the atoms don't vibrate. Whether a layer could be grown, or would relax its strain, separate or take another structure, is untested.", "definitions": "The barrier for electrons is the second layer's conduction edge less the first's, and that for holes is the first's valence edge less the second's. Of the four methods, the last is the result, and the only one that the check against measurements speaks of. The substrate only sets the lattice in the plane. Strain is positive under tension, against a lattice that in an alloy is interpolated linearly between calculated ones.", "barriers_from_the_first_layer_into_the_second_eV": {"r²SCAN": {"electrons": -0.161, "holes": 0.038}, "HSE06": {"electrons": -0.149, "holes": 0.035}, "dielectric-dependent hybrid": {"electrons": -0.177, "holes": -0.014}, "that hybrid with spin–orbit coupling": {"electrons": -0.177, "holes": -0.014}}, "calculated_alignment": "between straddling and staggered, as one barrier is under 0.1 eV", "layers": [{"material": "β-Al₀.₂₅Ga₁.₇₅O₃", "is_an_ordered_model_of_an_alloy": true, "strains_along_the_cell_vectors_in_the_plane_percent": [0.46, 0.53], "principal_strains_in_the_plane_percent": [0.46, 0.53], "strain_along_the_growth_percent": -0.31, "mean_bonds_A": {"Al–O": 1.949, "Ga–O": 1.999, "Ga–O in tetrahedra": 1.846}, "electronic_permittivity_r2scan": 3.67, "share_of_exact_exchange": 0.272, "orbitals_of_the_edges_r2scan": {"valence": {"O 2p": 0.985, "Ga 4p": 0.006, "Ga 3d": 0.006}, "conduction": {"O 2s": 0.313, "O 2p": 0.026, "Al 3s": 0.04, "Ga 4s": 0.609, "Ga 4p": 0.011}}, "gap_eV": {"r²SCAN": 3.146, "HSE06": 4.284, "dielectric-dependent hybrid": 5.231, "that hybrid with spin–orbit coupling": 5.231}, "structure_before_relaxing_A": {"symbols": ["O", "O", "O", "O", "O", "O", "O", "O", "O", "O", "O", "O", "Al", "Ga", "Ga", "Ga", "Ga", "Ga", "Ga", "Ga"], "cell": [[12.254, 0.0, 0.0], [0.0, 3.039, 0.0], [-1.379751, 0.0, 5.600458]], "positions": [[1.870137, 0.0, 0.61605], [7.997137, 1.5195, 0.61605], [5.723388, 0.0, 1.439318], [11.850388, 1.5195, 1.439318], [9.531107, 0.0, 2.4474], [3.404107, 1.5195, 2.4474], [1.343142, 0.0, 3.153058], [7.470142, 1.5195, 3.153058], [5.150861, 0.0, 4.16114], [-0.976139, 1.5195, 4.16114], [9.004112, 0.0, 4.984407], [2.877112, 1.5195, 4.984407], [7.654398, 0.0, 1.758544], [1.527398, 1.5195, 1.758544], [3.219851, 0.0, 3.841914], [9.346851, 1.5195, 3.841914], [10.868291, 0.0, 1.148094], [4.741291, 1.5195, 1.148094], [0.005958, 0.0, 4.452364], [6.132958, 1.5195, 4.452364]]}, "structure_after_relaxing_A": {"symbols": ["O", "O", "O", "O", "O", "O", "O", "O", "O", "O", "O", "O", "Al", "Ga", "Ga", "Ga", "Ga", "Ga", "Ga", "Ga"], "cell": [[12.254, 0.0, 0.0], [0.0, 3.039, 0.0], [-1.396486, 0.0, 5.599711]], "positions": [[1.843575, 0.0, 0.601526], [7.944416, 1.5195, 0.662049], [5.793474, 0.0, 1.457774], [11.838712, 1.5195, 1.433347], [9.459689, 0.0, 2.403429], [3.411451, 1.5195, 2.442727], [1.345476, 0.0, 3.159349], [7.452186, 1.5195, 3.119068], [5.154377, -0.0, 4.171498], [-1.017407, 1.5195, 4.142018], [8.970772, 0.0, 4.974599], [2.899218, 1.5195, 5.010889], [7.633197, -0.0, 1.765073], [1.512568, 1.5195, 1.756513], [3.24458, 0.0, 3.853358], [9.325012, 1.5195, 3.817096], [10.842099, -0.0, 1.146138], [4.790543, 1.5195, 1.178612], [-0.018542, 0.0, 4.432052], [6.149741, 1.5195, 4.47]]}}, {"material": "β-Ga₂O₃", "is_an_ordered_model_of_an_alloy": false, "strains_along_the_cell_vectors_in_the_plane_percent": [0.0, 0.0], "principal_strains_in_the_plane_percent": [0.0, 0.0], "strain_along_the_growth_percent": -0.01, "mean_bonds_A": {"Ga–O": 1.998, "Ga–O in tetrahedra": 1.844}, "electronic_permittivity_r2scan": 3.77, "share_of_exact_exchange": 0.265, "orbitals_of_the_edges_r2scan": {"valence": {"O 2p": 0.986, "Ga 4p": 0.005, "Ga 3d": 0.007}, "conduction": {"O 2s": 0.318, "O 2p": 0.009, "Ga 4s": 0.66, "Ga 4p": 0.012}}, "gap_eV": {"r²SCAN": 3.023, "HSE06": 4.17, "dielectric-dependent hybrid": 5.04, "that hybrid with spin–orbit coupling": 5.041}, "structure_before_relaxing_A": {"symbols": ["O", "O", "O", "O", "O", "O", "O", "O", "O", "O", "O", "O", "Ga", "Ga", "Ga", "Ga", "Ga", "Ga", "Ga", "Ga"], "cell": [[12.254, 0.0, 0.0], [0.0, 3.039, 0.0], [-1.386625, 0.0, 5.641077]], "positions": [[1.869381, 0.0, 0.620518], [7.996381, 1.5195, 0.620518], [5.721621, 0.0, 1.449757], [11.848621, 1.5195, 1.449757], [9.528103, 0.0, 2.465151], [3.401103, 1.5195, 2.465151], [1.339272, 0.0, 3.175926], [7.466272, 1.5195, 3.175926], [5.145753, 0.0, 4.19132], [-0.981247, 1.5195, 4.19132], [8.997993, 0.0, 5.020559], [2.870993, 1.5195, 5.020559], [7.65224, 0.0, 1.771298], [1.52524, 1.5195, 1.771298], [3.215135, 0.0, 3.869779], [9.342135, 1.5195, 3.869779], [10.866882, 0.0, 1.156421], [4.739882, 1.5195, 1.156421], [0.000493, 0.0, 4.484656], [6.127493, 1.5195, 4.484656]]}, "structure_after_relaxing_A": {"symbols": ["O", "O", "O", "O", "O", "O", "O", "O", "O", "O", "O", "O", "Ga", "Ga", "Ga", "Ga", "Ga", "Ga", "Ga", "Ga"], "cell": [[12.254, 0.0, 0.0], [0.0, 3.039, 0.0], [-1.386338, 0.0, 5.640738]], "positions": [[1.861229, -0.0, 0.615715], [7.988229, 1.5195, 0.615715], [5.726313, -0.0, 1.445238], [11.853313, 1.5195, 1.445238], [9.524832, -0.0, 2.462098], [3.397832, 1.5195, 2.462098], [1.34283, -0.0, 3.178639], [7.46983, 1.5195, 3.178639], [5.141349, -0.0, 4.1955], [-0.985651, 1.5195, 4.1955], [9.006433, -0.0, 5.025023], [2.879433, 1.5195, 5.025023], [7.636168, -0.0, 1.773907], [1.509168, 1.5195, 1.773907], [3.231494, -0.0, 3.866831], [9.358494, 1.5195, 3.866831], [10.86025, -0.0, 1.157464], [4.73325, 1.5195, 1.157464], [0.007411, -0.0, 4.483274], [6.134411, 1.5195, 4.483274]]}}], "superlattice": {"thicknesses_A": {"β-Al₀.₂₅Ga₁.₇₅O₃": 14.0, "β-Ga₂O₃": 14.1}, "atoms_held": [1, 4, 7, 10, 13, 16, 19, 21, 23, 25, 26, 28, 31, 34, 37, 39, 41, 44, 46, 48, 51, 53, 54, 56, 58, 60, 63, 66, 69, 72, 75, 78, 80, 82, 85, 88, 91, 93, 95, 98], "structure_before_relaxing_A": {"symbols": ["O", "O", "O", "O", "O", "O", "O", "O", "O", "O", "O", "O", "O", "O", "O", "O", "O", "O", "O", "O", "O", "O", "O", "O", "O", "O", "O", "O", "O", "O", "Al", "Al", "Al", "Ga", "Ga", "Ga", "Ga", "Ga", "Ga", "Ga", "Ga", "Ga", "Ga", "Ga", "Ga", "Ga", "Ga", "Ga", "Ga", "Ga", "O", "O", "O", "O", "O", "O", "O", "O", "O", "O", "O", "O", "O", "O", "O", "O", "O", "O", "O", "O", "O", "O", "O", "O", "O", "O", "O", "O", "O", "O", "Ga", "Ga", "Ga", "Ga", "Ga", "Ga", "Ga", "Ga", "Ga", "Ga", "Ga", "Ga", "Ga", "Ga", "Ga", "Ga", "Ga", "Ga", "Ga", "Ga"], "cell": [[12.254, 0.0, 0.0], [0.0, 3.039, 0.0], [5.29694, 0.0, 28.101122]], "positions": [[1.843575, 0.0, 0.601526], [12.701089, 0.0, 6.201237], [11.304603, 0.0, 11.800948], [7.944416, 1.5195, 0.662049], [6.54793, 1.5195, 6.26176], [5.151444, 1.5195, 11.861471], [5.793474, 0.0, 1.457774], [4.396988, 0.0, 7.057485], [3.000502, 0.0, 12.657196], [11.838712, 1.5195, 1.433347], [10.442226, 1.5195, 7.033058], [9.04574, 1.5195, 12.632769], [9.459689, 0.0, 2.403429], [8.063203, 0.0, 8.00314], [6.666717, 0.0, 13.602851], [3.411451, 1.5195, 2.442727], [2.014965, 1.5195, 8.042438], [12.872479, 1.5195, 13.642149], [1.345476, 0.0, 3.159349], [12.20299, 0.0, 8.75906], [7.452186, 1.5195, 3.119068], [6.0557, 1.5195, 8.718779], [5.154377, 0.0, 4.171498], [3.757891, 0.0, 9.771209], [11.236593, 1.5195, 4.142018], [9.840107, 1.5195, 9.741729], [8.970772, 0.0, 4.974599], [7.574286, 0.0, 10.57431], [2.899218, 1.5195, 5.010889], [13.756732, 1.5195, 10.6106], [7.633197, 0.0, 1.765073], [6.236711, 0.0, 7.364784], [4.840225, 0.0, 12.964495], [1.512568, 1.5195, 1.756513], [12.370082, 1.5195, 7.356224], [10.973596, 1.5195, 12.955935], [3.24458, 0.0, 3.853358], [1.848094, 0.0, 9.453069], [9.325012, 1.5195, 3.817096], [7.928526, 1.5195, 9.416807], [10.842099, 0.0, 1.146138], [9.445613, 0.0, 6.745849], [8.049127, 0.0, 12.34556], [4.790543, 1.5195, 1.178612], [3.394057, 1.5195, 6.778323], [14.251571, 1.5195, 12.378034], [12.235458, 0.0, 4.432052], [10.838972, 0.0, 10.031763], [6.149741, 1.5195, 4.47], [4.753255, 1.5195, 10.069711], [9.930845, 0.0, 17.435362], [8.544507, 0.0, 23.0761], [3.803845, 1.5195, 17.435362], [14.671507, 1.5195, 23.0761], [13.795929, 0.0, 18.264885], [12.409591, 0.0, 23.905623], [7.668929, 1.5195, 18.264885], [6.282591, 1.5195, 23.905623], [5.340448, 0.0, 19.281745], [16.20811, 0.0, 24.922483], [11.467448, 1.5195, 19.281745], [10.08111, 1.5195, 24.922483], [10.798784, 0.0, 14.357548], [9.412446, 0.0, 19.998286], [8.026108, 0.0, 25.639024], [4.671784, 1.5195, 14.357548], [15.539446, 1.5195, 19.998286], [14.153108, 1.5195, 25.639024], [14.597303, 0.0, 15.374409], [13.210965, 0.0, 21.015147], [11.824627, 0.0, 26.655885], [8.470303, 1.5195, 15.374409], [7.083965, 1.5195, 21.015147], [5.697627, 1.5195, 26.655885], [6.208387, 0.0, 16.203932], [4.822049, 0.0, 21.84467], [15.689711, 0.0, 27.485408], [12.335387, 1.5195, 16.203932], [10.949049, 1.5195, 21.84467], [9.562711, 1.5195, 27.485408], [15.705784, 0.0, 18.593554], [14.319446, 0.0, 24.234292], [9.578784, 1.5195, 18.593554], [8.192446, 1.5195, 24.234292], [12.687448, 0.0, 15.04574], [11.30111, 0.0, 20.686478], [9.914772, 0.0, 26.327216], [6.560448, 1.5195, 15.04574], [5.17411, 1.5195, 20.686478], [16.041772, 1.5195, 26.327216], [6.675866, 0.0, 17.977111], [5.289528, 0.0, 23.617849], [12.802866, 1.5195, 17.977111], [11.416528, 1.5195, 23.617849], [9.463365, 0.0, 15.662183], [8.077027, 0.0, 21.302921], [6.690689, 0.0, 26.943659], [3.336365, 1.5195, 15.662183], [14.204027, 1.5195, 21.302921], [12.817689, 1.5195, 26.943659]]}, "structure_after_relaxing_A": {"symbols": ["O", "O", "O", "O", "O", "O", "O", "O", "O", "O", "O", "O", "O", "O", "O", "O", "O", "O", "O", "O", "O", "O", "O", "O", "O", "O", "O", "O", "O", "O", "Al", "Al", "Al", "Ga", "Ga", "Ga", "Ga", "Ga", "Ga", "Ga", "Ga", "Ga", "Ga", "Ga", "Ga", "Ga", "Ga", "Ga", "Ga", "Ga", "O", "O", "O", "O", "O", "O", "O", "O", "O", "O", "O", "O", "O", "O", "O", "O", "O", "O", "O", "O", "O", "O", "O", "O", "O", "O", "O", "O", "O", "O", "Ga", "Ga", "Ga", "Ga", "Ga", "Ga", "Ga", "Ga", "Ga", "Ga", "Ga", "Ga", "Ga", "Ga", "Ga", "Ga", "Ga", "Ga", "Ga", "Ga"], "cell": [[12.254, 0.0, 0.0], [0.0, 3.039, 0.0], [5.29694, 0.0, 28.101122]], "positions": [[1.85039, 0.0, 0.601945], [12.701089, 0.0, 6.201237], [11.299918, -0.0, 11.803652], [7.933603, 1.5195, 0.659084], [6.54793, 1.5195, 6.26176], [5.153916, 1.5195, 11.865418], [5.785896, 0.0, 1.448151], [4.396988, 0.0, 7.057485], [3.003873, -0.0, 12.667711], [11.84132, 1.5195, 1.436832], [10.442226, 1.5195, 7.033058], [9.041547, 1.5195, 12.638368], [9.45739, 0.0, 2.400091], [8.063203, 0.0, 8.00314], [6.670446, -0.0, 13.61728], [3.411817, 1.5195, 2.441117], [2.014965, 1.5195, 8.042438], [12.872376, 1.5195, 13.64299], [1.346198, 0.0, 3.159978], [12.20299, 0.0, 8.75906], [7.449517, 1.5195, 3.117078], [6.0557, 1.5195, 8.718779], [5.154457, -0.0, 4.171737], [3.757891, 0.0, 9.771209], [11.235839, 1.5195, 4.142622], [9.840107, 1.5195, 9.741729], [8.970772, 0.0, 4.974599], [7.574111, -0.0, 10.577249], [2.899218, 1.5195, 5.010889], [13.759868, 1.5195, 10.613283], [7.627181, -0.0, 1.762359], [6.236711, 0.0, 7.364784], [4.848168, 0.0, 12.97022], [1.513398, 1.5195, 1.754925], [12.370082, 1.5195, 7.356224], [10.966983, 1.5195, 12.958506], [3.244942, 0.0, 3.851574], [1.848094, 0.0, 9.453069], [9.32416, 1.5195, 3.813871], [7.928526, 1.5195, 9.416807], [10.845051, 0.0, 1.146016], [9.445613, 0.0, 6.745849], [8.046218, -0.0, 12.350531], [4.782744, 1.5195, 1.167148], [3.394057, 1.5195, 6.778323], [14.253867, 1.5195, 12.380158], [12.235458, 0.0, 4.432052], [10.838609, -0.0, 10.032258], [6.149741, 1.5195, 4.47], [4.754432, 1.5195, 10.07092], [9.923731, -0.0, 17.43068], [8.544507, 0.0, 23.0761], [3.809198, 1.5195, 17.434113], [14.671507, 1.5195, 23.0761], [13.795929, 0.0, 18.264885], [12.409329, 0.0, 23.898541], [7.668929, 1.5195, 18.264885], [6.28442, 1.5195, 23.906146], [5.340448, 0.0, 19.281745], [16.205538, 0.0, 24.918264], [11.467448, 1.5195, 19.281745], [10.083889, 1.5195, 24.924877], [10.80208, -0.0, 14.361742], [9.412446, 0.0, 19.998286], [8.032313, 0.0, 25.642887], [4.667064, 1.5195, 14.32743], [15.539446, 1.5195, 19.998286], [14.149291, 1.5195, 25.64255], [14.605179, 0.0, 15.382908], [13.210965, 0.0, 21.015147], [11.83844, 0.0, 26.65493], [8.457155, 1.5195, 15.362858], [7.083965, 1.5195, 21.015147], [5.690268, 1.5195, 26.647103], [6.201663, -0.0, 16.199832], [4.822049, 0.0, 21.84467], [15.675839, -0.0, 27.47612], [12.33844, 1.5195, 16.204962], [10.949049, 1.5195, 21.84467], [9.587735, 1.5195, 27.497926], [15.705784, 0.0, 18.593554], [14.314189, -0.0, 24.236501], [9.578784, 1.5195, 18.593554], [8.197381, 1.5195, 24.237355], [12.696305, 0.0, 15.050569], [11.30111, 0.0, 20.686478], [9.927359, 0.0, 26.336033], [6.542068, 1.5195, 15.039151], [5.17411, 1.5195, 20.686478], [16.036153, 1.5195, 26.319034], [6.674202, -0.0, 17.975819], [5.289528, 0.0, 23.617849], [12.804251, 1.5195, 17.978542], [11.416528, 1.5195, 23.617849], [9.455154, -0.0, 15.658198], [8.077027, 0.0, 21.302921], [6.684215, 0.0, 26.931623], [3.351113, 1.5195, 15.656979], [14.204027, 1.5195, 21.302921], [12.827103, 1.5195, 26.970482]]}}, "run_times": ["r²SCAN relaxation of a strained layer in the DFT code (20 atoms): 27 s on 16 vCPUs (AMD EPYC).", "r²SCAN bands and permittivity of a strained layer in the DFT code (20 atoms): 83 s on 16 vCPUs (AMD EPYC).", "r²SCAN, HSE06, dielectric-dependent hybrid and spin–orbit levels of a strained layer in the DFT code (20 atoms): 134 s on 16 vCPUs (Intel Xeon).", "r²SCAN relaxation of a strained layer in the DFT code (20 atoms): 25 s on 16 vCPUs (AMD EPYC).", "r²SCAN bands and permittivity of a strained layer in the DFT code (20 atoms): 334 s on 16 vCPUs (AMD EPYC).", "r²SCAN, HSE06, dielectric-dependent hybrid and spin–orbit levels of a strained layer in the DFT code (20 atoms): 135 s on 16 vCPUs (Intel Xeon).", "r²SCAN relaxation of the superlattice (100 atoms): 130 s on 16 vCPUs (Intel Xeon)."]}